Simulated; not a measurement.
{"fragment": "SiFCH3", "formula": "SiCH3F", "face": "NiSi₂(111)", "about": "Part of a network of reactions for the thermal atomic layer deposition of NiSi2 on itself. The slab was cut from the crystal at rev-vdW-DF2's lattice (a = 5.437 Å), and is 10.9 Å thick, with its lowest 50% of atoms held and Si outermost. In rev-vdW-DF2 it had the lowest surface energy of 18 endings of 9 low-index faces that aren't polar, each in its smallest cell, at chemical potentials midway between those of the film's equilibria with its two neighbouring solids. In rev-vdW-DF2's tests of this slab with Cl, CO and an adatom, a finer k-mesh than the energies' moved an energy of adsorption by up to 0.02 eV (2.5%), a wider cell (where the site was the same) by 0.009 eV (1.1%), and more held layers by 0.01 eV (1.2%), where the percentages are of those energies' mean size.", "method": "Plane-wave PAW DFT. rev-vdW-DF2 made the structures and vibrations, from starts that learned potentials proposed, and r²SCAN+rVV10, optB88-vdW and RPBE are single points on those structures. optB88-vdW is close kin to rev-vdW-DF2, so their agreement shows little, and RPBE has no dispersion, so it binds large fragments too weakly. A star marks what is adsorbed. Each fragment is alone in its cell on a clean face, where a film that grows is crowded and rough. Energies are electronic, with no zero-point energy unless they say so. The slab is Ni36Si72, with its lowest 54 atoms held, in a cell of 1.15 nm² by 27.5 Å, with a dipole correction. Its k-mesh is 2×2 shifted for structures and 3×3 shifted for energies, which are extrapolated from a Gaussian smearing of 0.2 eV. Each energy had a search for lower electronic states. rev-vdW-DF2's also tested for a magnet, and the other methods have spin only where it found one. Free molecules and solids were relaxed in rev-vdW-DF2 too, in cells and meshes of their own, and each method has one cutoff for them and the slab. Atoms count as bonded within 1.22 times the sum of their covalent radii plus 0.1 Å, and hollows of different stacking aren't told apart. Wavenumbers are with the slab held still, so by the reduced mass the stretch of a bond to one of its atoms is too low, by up to about half where that atom is much the lighter.", "search": "The learned potential PET-MAD relaxed 112 starts, which were made by docking it at random sites. It then tried 64 changes to the lowest. Another learned potential relaxed 144 more starts. DFT relaxed 3 of the proposed structures.", "known_errors": ["Against 9 binding energies of H, O and small molecules on Ru, Rh and Ir, derived from measurements, the mean absolute error was 0.33 eV (29% of the mean size) in rev-vdW-DF2, 0.49 (43%) in r²SCAN+rVV10, 0.33 (29%) in optB88-vdW and 0.29 (25%) in RPBE. In rev-vdW-DF2, all of them were too strong. RPBE's error is mostly that of NH₃ and two alkanes, which it binds too weakly or not at all. In rev-vdW-DF2, 7 differences between them of over 0.2 eV (0.61 on average) were 25% off, and 100% had the right sign. So rev-vdW-DF2 missed our pass mark (0.2 eV and 25%, with differences under 50% off and 85% right in sign). Trends between faces are barely tested. No measured case had a halogen, a precursor or a large ligand, or was on Mo or a compound.", "A random 75 early fragments were searched again, about three times as hard and from another seed. In rev-vdW-DF2 that found a state over 0.1 eV lower (3% of a mean formation energy) in 6 of them, by at most 0.8 eV. The larger ones among them had had about 50 to 65 starts on PET-MAD, where later ones have 112."], "first_starts_that_became_something_else_on_PET-MAD": {"SiCH3* + F*": 4}, "formation_energy_eV": {"reaction": "CH4(g) + SiH4(g) + HF(g) → SiFCH3* + 3 H2(g)", "rev-vdW-DF2": -1.17, "r²SCAN+rVV10": -1.22, "optB88-vdW": -1.23, "RPBE": -0.52, "range": "0.71 eV, 69% of their mean size (0.06 eV without RPBE)", "signs": "agree"}, "in_rev-vdW-DF2": {"bonded": "Si to 1 Ni and 2 Si", "bonds_to_the_slab_Å": {"Si5–Si(s)": [2.43, 2.43], "Si5–Ni(s)": [2.84]}, "own_bonds_Å": {"C1–H2": 1.1, "C1–H3": 1.1, "C1–H4": 1.1, "C1–Si5": 1.88, "Si5–F6": 1.64}, "bader_charge_e": 0.12, "bader_charges_e": {"C1": -0.72, "H2": 0.04, "H3": 0.03, "H4": 0.03, "Si5": 1.62, "F6": -0.87}, "work_function_eV": {"clean": 4.74, "with_it": 4.7}, "d_band_centre_of_the_bonded_atoms_when_clean_eV": -2.67, "largest_move_of_a_slab_atom_Å": 0.2, "wavenumbers_cm-1": "63 79 112 123 127 186 265 305 670 737 750 797 1228 1396 1399 2948 3027 3030", "poses_and_their_eV_above_it_on_the_structures_mesh": [["Si to 1 Ni and 2 Si", 0.0], ["Si to 1 Ni and 1 Si", 0.03]], "structure_Å": "C1 0.00 0.00 2.97; H2 -0.37 0.27 3.97; H3 1.01 0.43 2.84; H4 0.08 -1.09 2.90; Si5 -1.22 0.70 1.72; F6 -2.41 1.38 2.62; Ni(s) -0.27 0.15 -0.90; Si(s) -2.23 -0.81 0.10; Si(s) -0.43 2.32 0.10"}, "run_times": ["a search for a fragment's poses with the learned potential PET-MAD (114 atoms): 691 s on 16 vCPUs (Intel Xeon).", "relaxations with a learned potential, and not DFT (114 atoms): 18 s on one shared H100.", "rev-vdW-DF2 relaxation of a slab, 4 runs (108 to 114 atoms): 33 to 224 s each on 16 vCPUs (AMD EPYC, Intel Xeon).", "rev-vdW-DF2 single point on a slab, with a search for lower electronic states, 3 runs (108 to 114 atoms): 26 to 735 s each on 16 vCPUs (AMD EPYC, Intel Xeon).", "r²SCAN+rVV10 single point on a slab, with a search for lower electronic states, 2 runs (108 to 114 atoms): 128 to 280 s each on 16 vCPUs (AMD EPYC, Intel Xeon).", "optB88-vdW single point on a slab, with a search for lower electronic states, 2 runs (108 to 114 atoms): 47 to 52 s each on 16 vCPUs (AMD EPYC).", "RPBE single point on a slab, with a search for lower electronic states, 2 runs (108 to 114 atoms): 45 to 47 s each on 16 vCPUs (AMD EPYC).", "rev-vdW-DF2 force constants of an adsorbate by finite differences in the DFT code (114 atoms): 1,152 s on 16 vCPUs (Intel Xeon)."]}